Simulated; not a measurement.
{"formula": "C10H14O2", "space_group": "Cc", "property": "spin–orbit splittings at the band edges", "method": {"name": "r²SCAN with spin–orbit coupling", "program": "dft", "known_error": "In our tests on 11 semiconductors with no atom heavier than tellurium, r²SCAN's split-off energies were typically 5% under the measured ones (in Carrier and Wei, arXiv:cond-mat/0403409), while its gaps are usually too narrow, and its spin splittings have had only one test against measurement (Sakano et al., arXiv:1205.3005)."}, "notes": ["The bands, and so the gap, were made self-consistent with spin–orbit coupling, with no atom moved.", "Coordinates of k are in the reciprocal axes of the conventional cell.", "The remaining notes are on the crystal's structure and ground state.", "In a crystal of molecules, the gap in r²SCAN+rVV10 was typically 35 to 45% narrower than by G₀W₀ in our tests."], "values": {"r²SCAN_gap_without_the_coupling_eV": 5.02, "r²SCAN_gap_with_the_coupling_eV": 5.02, "valence_top_at": "zone-boundary point k = (1, 0, 0)", "conduction_bottom_at": "zone-boundary point k = (1, 0, 0)", "valence_spin_splitting_meV": 0, "valence_spin_splitting_coefficient_α_eV_Å": "under 0.05", "conduction_spin_splitting_meV": 0, "conduction_spin_splitting_coefficient_α_eV_Å": "under 0.05"}, "structure": {"cell": {"a": 11.809, "b": 8.929, "c": 8.111, "beta": 99.51}, "sites": [["C", "4a", 0, 0.0754, 0], ["C", "4a", 0.0718, 0.2192, 0.005], ["C", "4a", 0.1155, 0.2479, 0.838], ["C", "4a", 0.129, 0.4145, 0.804], ["C", "4a", 0.1665, 0.2145, 0.1546], ["C", "4a", 0.2282, 0.1653, 0.8474], ["C", "4a", 0.2792, 0.2116, 0.1504], ["C", "4a", 0.2915, 0.1638, 0.702], ["C", "4a", 0.3202, 0.2238, 0.9866], ["C", "4a", 0.423, 0.1378, 0.9455], ["H", "4a", 0.0146, 0.3117, 0.0254], ["H", "4a", 0.0508, 0.0223, 0.4761], ["H", "4a", 0.0456, 0.4683, 0.7709], ["H", "4a", 0.0533, 0.1995, 0.7367], ["H", "4a", 0.1385, 0.2109, 0.2756], ["H", "4a", 0.1761, 0.4329, 0.7004], ["H", "4a", 0.1751, 0.4727, 0.9135], ["H", "4a", 0.2155, 0.0462, 0.8749], ["H", "4a", 0.3399, 0.2078, 0.2666], ["H", "4a", 0.3367, 0.3424, 0.9619], ["H", "4a", 0.4221, 0.0206, 0.9839], ["H", "4a", 0.4241, 0.4174, 0.4027], ["H", "4a", 0.4706, 0.442, 0.6195], ["H", "4a", 0.5069, 0.1874, 0.9886], ["O", "4a", 0.2573, 0.1756, 0.5539], ["O", "4a", 0.4049, 0.144, 0.7625]], "relaxed_in": "r²SCAN+rVV10", "starting_structure": "a measured one from the Crystallography Open Database"}, "ground_state": {"method": "r²SCAN+rVV10", "program": "dft", "energy_above_hull_meV_per_atom": 145, "magnetic_order": "none"}, "notes_on_the_results": {"notes": ["Without the coupling, neither edge is a threefold level that lies clear of the other bands, so no split-off energy is given.", "Spins at the valence edge: the band's two branches lie within 1 meV of each other. Near the zone-boundary point k = (1, 0, 0) they have no splitting that is linear in k, or one with a coefficient under 0.05 eV Å.", "Spins at the conduction edge: the band's two branches lie within 1 meV of each other. Near the zone-boundary point k = (1, 0, 0) they have no splitting that is linear in k, or one with a coefficient under 0.05 eV Å.", "The remaining notes are on the crystal's structure and ground state.", "Its volume ends 6% smaller than in the measured structure from which it began. The calculation leaves out thermal and zero-point expansion."]}, "run_times": {"this_property": ["r²SCAN single point, 2 runs (52 atoms): 4 s (24 k-points) and 24 s (100 k-points) on 16 vCPUs.", "r²SCAN single point with band energies, 2 runs (52 atoms, 24 k-points): 9 s (bands at 5 k-points) and 30 s (bands at 63 k-points) on 16 vCPUs (Intel Xeon).", "r²SCAN+SOC single point with band energies (52 atoms, 24 k-points, with a search for the band edges over many further k-points): 1.8 min on 16 vCPUs (Intel Xeon).", "Together these used 47 vCPU-minutes."]}}